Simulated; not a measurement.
{"formula": "Mg8PdGa2", "space_group": "C2/m", "property": "optical response and colour of a metal", "method": {"name": "r²SCAN", "program": "dft", "known_error": "In our tests on 21 metals, its reflectance near 633 nm missed the measured one by 4 percentage points in the median, but by 19 to 28 in copper, TiN and AuAl₂, and in an earlier test by 38 in VN."}, "notes": ["The spectrum is that of independent particles, without local fields or spin–orbit coupling. The free electrons' damping isn't calculated, but taken as 0.1 eV. The transitions between bands are smeared by 0.1 eV, and their lifetimes, which would smooth peaks and dips, are left out.", "A reflectance is a flat surface's at normal incidence, and the colour is that of its mirror reflection in daylight. They and ε are means over polarisations. The film is free-standing and has that mean ε, and the sunlight is AM1.5G. The sphere is far smaller than the wavelength, and a value for a range is a mean over photon energy.", "The lowest plasmon is taken as the first energy at which ε₁ rises through zero with an ε₂ under 2, or under 5 if that zero is sharp. The strongest peak of energy loss can lie far higher. Over 8 eV ε₁ often grazes zero, so the plasmon can be many eV wide, and another zero could have counted. Its energy hasn't been tested against measurement."], "structure": {"cell": {"a": 15.504, "b": 4.577, "c": 6.692, "beta": 113.96}, "sites": [["Mg", "4i", 0.0997, 0, 0.4345], ["Mg", "4i", 0.1614, 0, 0.9297], ["Mg", "4i", 0.3133, 0, 0.7362], ["Mg", "4i", 0.4789, 0, 0.2126], ["Pd", "2a", 0, 0, 0], ["Ga", "4i", 0.3204, 0, 0.3239]], "relaxed_in": "r²SCAN", "starting_structure": "a calculated one from the Alexandria database"}, "values": {"unscreened_plasma_energy_of_free_electrons_eV": 5.1, "least_unscreened_plasma_energy_over_polarisations_eV": 4.57, "polarisation_of_plasmon_and_onset": "in the direction in which the crystal conducts best", "lowest_plasmon_eV": 12.24, "interband_onset_eV": null, "reflectance_percent": {"450 nm": 76, "550 nm": 75, "633 nm": 74, "650 nm": 73}, "permittivity_at_633_nm": {"ε1": -20, "ε2": 32}, "interband_ε2": {"0.5 eV": 73, "0.75 eV": 44, "1 eV": 41, "1.25 eV": 43, "1.5 eV": 49, "2 eV": 30, "3 eV": 9.3, "5 eV": 2.4}, "plasmonic_quality_−ε1/ε2_at_633_nm": 0.64, "colour_CIELAB": {"L*": 89, "a*": 0, "b*": -1, "C*": 1}, "sunlight_absorbed_by_an_opaque_piece_percent": 27, "daylight_through_a_10_nm_film_percent": 14, "width_of_hyperbolic_range_eV": 0.0, "absorption_of_a_small_sphere_in_water_um2_per_um3": {"400 to 700 nm": 9.4, "700 to 1350 nm": 3.0}, "mean_interband_ε2_from_800_to_2500_nm": 47}, "ground_state": {"method": "r²SCAN", "program": "dft", "energy_above_hull_meV_per_atom": 23, "magnetic_order": "none"}, "notes_on_the_results": {"notes": ["The free electrons' plasma energy is 5.10 eV (5.5 at 10° from a, 5.2 along b and 4.6 at 14° from c). The plasmon is given for light polarised in the direction in which the crystal conducts best. With the transitions between bands, the lowest plasmon lies at 12.24 eV, where that polarisation's ε₁ rises through zero and ε₂, with the free electrons' part, is 0.29.", "For light polarised in the direction in which the crystal conducts best, the ε₂ of the transitions between bands is already over 1 at 0.3 eV, the lowest energy that is looked at, so no onset is given. A clear window, in which it stays under 1 just above the plasmon, is looked for only where the plasmon lies under 5 eV.", "The absorption of a small sphere of it in water has no strong, clear peak between 0.5 and 5 eV, but rises to 162 μm² per μm³ by 5 eV. The sphere's plasmon needs ε₁ near −3.5 and a small ε₂.", "From 1.17 eV to 1.51 eV, ε₁ is negative for one polarisation and positive for another. But to count as hyperbolic it has to be larger in size than ε₂ in both, and no such range is 0.05 eV wide. Within that stretch it comes nearest at 1.32 eV, where ε is −16 + 48i at 8° from a and 12 + 41i along b."]}, "run_times": {"this_property": ["r²SCAN single point with independent-particle optics (11 atoms, 320 k-points, 80-point k-mesh for the optics, 132 bands, k·p interpolation between the k-points): 53 s on 16 vCPUs (AMD EPYC)."]}}